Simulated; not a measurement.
{"fragment": "PF3", "formula": "PF3", "covered_by": "Si*, 18 in the cell, or 15.4 a nm²", "face": "CoSi(100)", "about": "Part of a network of reactions for the thermal atomic layer deposition of CoSi on itself. The slab was cut from the crystal at rev-vdW-DF2's lattice (a = 4.419 Å), and is 7.5 Å thick, with its lowest 50% of atoms held and Co and Si outermost. In rev-vdW-DF2 it had the lowest surface energy, by only 1 to 3%, of 29 endings of 6 low-index faces that aren't polar, each in its smallest cell, at chemical potentials midway between those of the film's equilibria with its two neighbouring solids. In rev-vdW-DF2's tests of this slab with Cl, CO and an adatom, a finer k-mesh than the energies' moved an energy of adsorption by up to 0.008 eV (0.5%), a wider cell (where the site was the same) by 0.005 eV (0.3%), and more held layers by 0.01 eV (0.7%), where the percentages are of those energies' mean size. The clean slab has no moment in rev-vdW-DF2, but r²SCAN+rVV10 has a magnetic state that is 20 meV an atom lower, which isn't used.", "method": "Plane-wave PAW DFT in our DFT code. rev-vdW-DF2 made the structures and vibrations, from starts that learned potentials proposed, and r²SCAN+rVV10, optB88-vdW and RPBE are single points on those structures. optB88-vdW is close kin to rev-vdW-DF2, so their agreement shows little. RPBE has no dispersion, so it binds large fragments too weakly, to the slab and to each other. A star marks what is adsorbed. Energies are electronic, with no zero-point energy unless they say so. PET-MAD ran with D3 dispersion. The slab is Co48Si48, with its lowest 48 atoms held, in a cell of 1.17 nm² by 27.5 Å, with a dipole correction. Its k-mesh is 2×2 shifted for structures and 3×3 for energies, which are extrapolated from a Gaussian smearing of 0.2 eV. Each energy had a search for lower electronic states. rev-vdW-DF2's also tested for a magnet, and the other methods have spin only where it found one. In a bond or a structure the slab's atoms are marked (s) and the layer's (l), and z is from the slab's highest atom under the layer alone. Atoms count as bonded within 1.22 times the sum of their covalent radii plus 0.1 Å, and hollows of different stacking aren't told apart. Wavenumbers are with the slab held still, so by the reduced mass the stretch of a bond to one of its atoms is too low, by up to about half where that atom is much the lighter. The layer is held still too, so the stretch of a heavy atom's bond to one of its light atoms can be several times too low. The layer serves as the surface. Its atoms stay near their places in the lowest arrangement found in which all touch the slab, and none of the slab's moves by over about 1.8 Å. Each energy is taken against that layer alone. Whatever the equation names is added to the whole layer. Whether such a layer would form, or last at a process's temperature, isn't tested here.", "the_layer_alone_in_rev-vdW-DF2": {"copies_by_their_bonds": {"Si to 1 Co and 1 Si": 10, "Si to 1 Co and 2 Si": 2, "Si to 2 Co and 2 Si": 2, "Si to 2 Co and 3 Si": 2, "Si to 2 Co and 1 Si": 1, "Si to 1 Co": 1}, "contacts_of_bonding_length_between_copies": {"Si–Si": 27}}, "known_errors": ["Against 9 binding energies of H, O and small molecules on Ru, Rh and Ir, derived from measurements, the mean absolute error was 0.33 eV (29% of the mean size) in rev-vdW-DF2, 0.49 (43%) in r²SCAN+rVV10, 0.33 (29%) in optB88-vdW and 0.29 (25%) in RPBE. In rev-vdW-DF2, all of them were too strong. RPBE's error is mostly that of NH₃ and two alkanes, which it binds too weakly or not at all. In rev-vdW-DF2, 7 differences between them of over 0.2 eV (0.61 on average) were 25% off, and 100% had the right sign. So rev-vdW-DF2 missed our pass mark (0.2 eV and 25%, with differences under 50% off and 85% right in sign). Trends between faces are barely tested. No measured case had a halogen, a precursor or a large ligand, or was on Mo or a compound.", "That check is of clean faces. Among spectators only two values were checked, water's binding among O on Ru and CO's barrier to burning among O on Rh (with 0.44 of a layer, against the measured 0.5), and the mean absolute error was 0.18 eV (20% of the mean size) in rev-vdW-DF2, 0.33 (37%) in r²SCAN+rVV10, 0.18 (21%) in optB88-vdW and 0.27 (30%) in RPBE. These are too few for a pass.", "A lower arrangement may exist. A fragment that is no step's reactant has seldom had such a start.", "Of 161 random states and tops on covered faces, a search twice as long from another seed found one lower by over 0.1 eV for 29 (18%), by 1.12 eV at most, and only a higher one for 25. It found one for 1 of the 2 that had none.", "In 14 random cases with no spin in the narrower cells, VASP's r²SCAN+rVV10 gave the saddles' heights over their two ends within 0.008 eV of this program's on average (1.0% of their mean size), and 0.04 eV at worst."], "search": "The learned potential PET-MAD relaxed 112 starts, and then 64 changes to the lowest. Another learned potential relaxed the lowest again, with more starts. DFT relaxed 5 of the proposed structures.", "reaction": "PF3(g) → PF3*", "its_energy_eV": {"covered": {"rev-vdW-DF2": -0.32, "r²SCAN+rVV10": -0.53, "optB88-vdW": -0.29, "RPBE": 0.28, "range": "0.81 eV, 228% of their mean size (0.24 eV without RPBE)", "signs": "differ, but only by RPBE's"}, "clean": {"rev-vdW-DF2": -1.85, "r²SCAN+rVV10": -2.22, "optB88-vdW": -1.84, "RPBE": -1.29}}, "rise_from_the_clean_face_eV": {"rev-vdW-DF2": 1.54, "r²SCAN+rVV10": 1.69, "optB88-vdW": 1.55, "RPBE": 1.58, "range": "0.15 eV, 9% of their mean size (0.15 eV without RPBE)", "signs": "agree"}, "in_rev-vdW-DF2": {"bonded": "P to 2 Si", "bonded_on_the_clean_face": "P to 1 Co", "bonds_to_the_slab_Å": {"P2–Si(l)": [2.31, 2.33]}, "own_bonds_Å": {"F1–P2": 1.63, "P2–F3": 1.6, "P2–F4": 1.63}, "bader_charge_e": -0.76, "bader_charges_e": {"F1": -0.79, "P2": 1.63, "F3": -0.8, "F4": -0.8}, "work_function_eV": {"the_layer_alone": 4.58, "with_it": 5.08}, "wavenumbers_cm-1": "40 66 101 167 202 214 329 357 483 669 713 760", "structure_Å": "F1 0.00 0.00 4.52; P2 -1.18 -0.64 3.59; F3 -2.42 -0.14 4.48; F4 -0.96 -2.06 4.36; Si(l) -2.22 -1.62 1.75; Si(l) -0.89 0.86 1.86"}, "run_times": ["a search for a fragment's layers with the learned potential PET-MAD (120 atoms): 4,148 s on 16 vCPUs (AMD EPYC).", "anneals by molecular dynamics, and relaxations with a learned potential, and not DFT (114 atoms): 152 s on one shared H100.", "relaxations with a learned potential, and not DFT, 2 runs (114 to 118 atoms): 2 to 25 s each on one shared H100.", "rev-vdW-DF2 relaxation of a slab in our DFT code, 10 runs (114 to 118 atoms): 94 to 967 s each on 16 vCPUs (AMD EPYC, Intel Xeon).", "rev-vdW-DF2 single point on a slab in our DFT code, with a search for lower electronic states, 5 runs (114 to 118 atoms): 37 to 1,128 s each on 16 vCPUs (AMD EPYC, Intel Xeon).", "a search for a fragment's poses with the learned potential PET-MAD (118 atoms): 773 s on 16 vCPUs (AMD EPYC).", "r²SCAN+rVV10 single point on a slab in our DFT code, with a search for lower electronic states, 2 runs (114 to 118 atoms): 364 to 432 s each on 16 vCPUs (Intel Xeon).", "optB88-vdW single point on a slab in our DFT code, with a search for lower electronic states, 2 runs (114 to 118 atoms): 151 to 168 s each on 16 vCPUs (Intel Xeon).", "RPBE single point on a slab in our DFT code, with a search for lower electronic states, 2 runs (114 to 118 atoms): 49 to 105 s each on 16 vCPUs (AMD EPYC, Intel Xeon).", "rev-vdW-DF2 force constants of an adsorbate by finite differences in our DFT code (118 atoms): 496 s on 16 vCPUs (AMD EPYC)."]}